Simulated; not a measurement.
{"formula": "La3OsO7", "space_group": "Cmcm", "property": "relaxed structure and formation energy", "method": {"name": "r²SCAN", "program": "dft", "known_error": "On oxides and halides in our tests, it missed measured formation enthalpies by 0.07 eV per atom and volumes by 1% on average. Its competing phases and elements may have used any of our builds. Put on one zero, their energies agreed within 0.13 meV per atom in nine of ten, but about one magnetic run in fifty ended in another state."}, "notes": ["A learned potential took the relaxation's first steps, and DFT finished it. No distortion of lower symmetry was looked for, except any that an order of spins or orbitals brings, so the crystal may be unstable against one.", "The values with spin–orbit coupling rest on a further run, with no atom moved and the spins started along c. All the others leave it out.", "The hull is built from a list of measured and predicted phases of these elements, in the same method. Most of those were relaxed by a learned potential and then loosely by DFT, which in a few left the potential's cell as it was.", "In our tests the cohesive energies of 22 transition metals missed by 0.4 eV per atom on average, and a compound carries its elements' errors in proportion.", "A label such as La1 counts that element's sites, in the structure's order.", "The formation energy is relative to double hcp La, hcp Os and O₂ molecules.", "Our list of phases has no other structure of this formula, so none was compared.", "Its gap is called direct or indirect in the zone of the magnetic cell, which is twice as large as the crystal's primitive cell and folds its bands.", "With spin–orbit coupling a gap in r²SCAN is usually too narrow, so it needn't be nearer the real one than the gap without.", "The magnetic orders were compared without spin–orbit coupling, which is strong on Os, and can change which is lowest.", "r²SCAN can choose the wrong magnetic order, or give one to a crystal that really has none."], "caution": "Some of these results are doubtful; see the notes after them.", "values": {"formation_energy_eV_per_atom": -2.988, "energy_above_hull_meV_per_atom": 0, "cohesive_energy_eV_per_atom": 6.61, "band_gap_eV": 1.24, "gap_is_direct": false, "least_direct_gap_eV": 1.27, "density_g_per_cm3": 7.43, "volume_Å3_per_atom": 14.61, "magnetic_order": "antiferromagnetic", "kind_of_order_is_decided_in_this_method": true, "net_moment_μB_per_formula_unit": 0.0, "formation_energy_with_spin_orbit_eV_per_atom": -2.99, "band_gap_with_spin_orbit_eV": 0.89, "dimensions_of_bonding": 3, "is_polar": false, "nearest_neighbours_Å": {"Os–O": 1.97, "La–O": 2.33}, "neighbours": {"La1": "8 O (4 at 2.41 and 4 at 2.77 Å) [LaO₈ cube]", "La2": "7 O at 2.33 to 2.66 Å [distorted LaO₇ pentagonal bipyramid; 2 more O at 3.42 Å]", "Os": "6 O (4 at 1.97 and 2 at 1.98 Å) [OsO₆ octahedron]", "O1": "2 Os at 1.98 Å (149° apart) and 2 La at 2.66 Å", "O2": "4 La (1 at 2.33, 1 at 2.35 and 2 at 2.41 Å)", "O3": "1 Os at 1.97 Å and 3 La (1 at 2.47, 1 at 2.55 and 1 at 2.77 Å)"}, "shortest_distances_of_other_pairs_Å": {"La–Os": 3.46, "La–La": 3.8, "Os–Os": 3.82}, "lowest_mixture_of_other_formulas": [{"formula": "La4Os2O11", "space_group": "P4_2/n", "share_of_atoms": 0.773, "formation_energy_eV_per_atom": -2.769, "structure_is_by_analogy": true}, {"formula": "La2O3", "space_group": "P-3m1", "share_of_atoms": 0.227, "formation_energy_eV_per_atom": -3.683, "structure_is_from": "the Materials Project"}], "energy_above_that_mixture_meV_per_atom": -12}, "structure": {"cell": {"a": 11.211, "b": 7.509, "c": 7.636}, "sites": [["La", "4a", 0, 0, 0], ["La", "8g", 0.2235, 0.3105, 0.25], ["Os", "4b", 0, 0.5, 0], ["O", "4c", 0, 0.4299, 0.25], ["O", "8g", 0.1303, 0.0306, 0.25], ["O", "16h", 0.1235, 0.3168, 0.538]], "relaxed_in": "r²SCAN", "before_relaxation": {"source": "a calculated one from the Materials Project", "space_group": "Cmcm", "cell": {"a": 11.199, "b": 7.497, "c": 7.649}, "sites": [["La", "4a", 0, 0, 0], ["La", "8g", 0.2227, 0.3109, 0.25], ["Os", "4b", 0, 0.5, 0], ["O", "4c", 0, 0.4188, 0.25], ["O", "8g", 0.1303, 0.0303, 0.25], ["O", "16h", 0.1243, 0.3173, 0.5406]]}}, "measured": ["The measured magnetic order is antiferromagnetic, at 5 K, by neutron diffraction, on a powder (Morrow et al., arXiv:1506.02052, 2015).", "The measured ordered moment of its Os atoms is 1.7 μB, at 5 K, by neutron diffraction, on a powder (Morrow et al., arXiv:1506.02052, 2015).", "The measured Néel temperature is 45 K, by magnetisation, on a polycrystal (Morrow et al., arXiv:1506.02052, 2015).", "A real order can be non-collinear, or repeat over a longer distance than any of the few arrangements that are calculated.", "An ordered moment that is measured by neutrons includes the orbital part, and in an antiferromagnet is lowered by zero-point fluctuations of the spins, while a calculated one is the spin within a sphere."], "notes_on_the_results": {"notes": ["Through its 8 O, La1 shares edges with 10 La and 2 Os. Through its 7 O, La2 shares edges with 6 La and 2 Os, and corners with 3 La and 2 Os. Through its 6 O, Os shares edges with 6 La, and corners with 4 La and 2 Os (Os–O–Os 149°).", "The relaxed crystal is itself among the listed phases, one from the Materials Project, and the Materials Project or the COD lists a sample in its space group.", "Its band edges weren't searched for again with spin–orbit coupling, so its gap with that may be too wide.", "Without a U, the gap in r²SCAN of a compound with moments on an open d shell can be several times too narrow."]}, "run_times": {"relaxation_and_ground_state": ["The learned potential PET-MAD, first guess at the structure, which DFT may not use (22 atoms): 15 s on 4 vCPUs (Intel Xeon).", "r²SCAN single point, 3 runs (22 atoms): from 14 s (60 k-points, light settings) to 64 s (60 k-points, spin-polarised, light settings) on 4 vCPUs (AMD EPYC), summing to 1.7 min.", "r²SCAN single point, 12 runs (spin-polarised): from 10 s (22 atoms, 72 k-points, light settings) to 35 s (44 atoms, 32 k-points, light settings) on 16 vCPUs (AMD EPYC), summing to 4.2 min.", "r²SCAN relaxation, 3 runs (spin-polarised): from 21 s (22 atoms, 60 k-points, 6 steps) to 46 s (44 atoms, 18 k-points, 7 steps) on 16 vCPUs (AMD EPYC), summing to 90 s.", "r²SCAN single point with band energies, 4 runs (44 atoms, spin-polarised): from 26 s (12 k-points, bands at 14 k-points) to 1.9 min (75 k-points, bands at 67 k-points) on 16 vCPUs (AMD EPYC), summing to 4.7 min.", "r²SCAN+SOC single point with band energies (44 atoms, 12 k-points, bands at 14 k-points): 9.9 min on 16 vCPUs (AMD EPYC).", "Together these used 5.5 vCPU-hours."]}}